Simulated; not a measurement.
{"formula": "Co2RhSi2", "space_group": "P4/mbm", "property": "magnetic ordering temperature, exchange couplings and magnons", "method": {"name": "r²SCAN linear response, with a classical Monte Carlo", "program": "The DFT code and UppASD 6.0.2"}, "notes": ["The spins are turned slightly, with all the electrons free to relax, and the energy is mapped on E = −Σ J e·e over pairs of unit vectors, so a positive J favours parallel spins.", "The model leaves out anisotropy, which can hold a collinear order against a small gain.", "The Curie–Weiss temperature is much rougher than an ordering temperature, and can have the wrong sign where couplings compete.", "A coupling's neighbours are the number of such pairs that an atom of its first site has, on average.", "The remaining notes are on the crystal's structure and ground state.", "r²SCAN puts the magnetic metals Cr, Fe and Co too low in energy beside many of their compounds, so one that has been made can seem unstable, most of all where that element is among its competing phases.", "r²SCAN can give a metal moments that are too large, or that the real one lacks, and can choose the wrong order."], "caution": "Some of these results are doubtful; see the notes after them.", "structure": {"cell": {"a": 6.536, "c": 2.656}, "sites": [["Co", "4g", 0.1442, 0.6442, 0], ["Rh", "2b", 0, 0, 0.5], ["Si", "4h", 0.3501, 0.8501, 0.5]], "relaxed_in": "r²SCAN", "starting_structure": "a calculated one from the Alexandria database"}, "values": {"neel_temperature_K": null, "mean_field_temperature_K": null, "curie_weiss_temperature_K": 67, "model_keeps_the_order": false, "magnon_bandwidth_meV": null, "mean_spins_with_what_they_induce_μB": {"Co": 0.65}, "chief_couplings": [{"pair": "Co–Co", "distance_Å": 2.66, "neighbours": 2, "spins": "parallel", "J_meV": 9.6}, {"pair": "Co–Co", "distance_Å": 2.66, "neighbours": 1, "spins": "parallel", "J_meV": -4.1}, {"pair": "Co–Co", "distance_Å": 3.55, "neighbours": 4, "spins": "opposed", "J_meV": -3.6}, {"pair": "Co–Co", "distance_Å": 3.76, "neighbours": 2, "spins": "parallel", "J_meV": -0.08}, {"pair": "Co–Co", "distance_Å": 5.02, "neighbours": 2, "spins": "parallel", "J_meV": -7.8}, {"pair": "Co–Co", "distance_Å": 5.31, "neighbours": 2, "spins": "parallel", "J_meV": 3.4}, {"pair": "Co–Co", "distance_Å": 5.68, "neighbours": 4, "spins": "parallel", "J_meV": 6.6}, {"pair": "Co–Co", "distance_Å": 6.39, "neighbours": 8, "spins": "opposed", "J_meV": 0.28}, {"pair": "Co–Co", "distance_Å": 9.24, "neighbours": 2, "spins": "parallel", "J_meV": 1.9}, {"pair": "Co–Co", "distance_Å": 9.24, "neighbours": 2, "spins": "parallel", "J_meV": 0.0}]}, "ground_state": {"method": "r²SCAN", "program": "dft", "energy_above_hull_meV_per_atom": 129, "magnetic_order": "antiferromagnetic"}, "notes_on_the_results": {"notes": ["In this calculation it is a metal.", "All of one atom's couplings add up to: Co +43.8 meV. In such a sum each counts as positive where it favours this order. The model fades them out between 12 and 24 Å, and each sum is of the faded ones, though the chief couplings are given whole. In the model, parallel spins lie 13 meV per spin above this order, with the structure held.", "Cooled in UppASD, the model ends in another collinear order, 2.0 meV per spin below this order. That gain is 8.4% of the cooled state's energy. In that state the Co–Co pairs at 2.66 Å that are parallel in this order have a mean cosine of −1.00, and the Co–Co pairs at 5.02 Å that are parallel in this order have a mean cosine of −1.00.", "In a classical Monte Carlo (UppASD) the cooled state orders at 134 K, against 185 K in mean field. Since that state isn't the collinear order that was calculated, neither of its temperatures is given as a value. Couplings from small turns may not hold so far from the calculated order, so they suggest only that turning some spins would lower it. Moments this small change their size as they turn, which the model leaves out, so the temperatures may be wrong by a factor of two or more.", "The response is on a k-mesh of 768 points, with a smearing of 0.1 eV.", "A metal's distant couplings converge slowly. In our test on 142 metals of up to 16 atoms, by the force theorem, a k-mesh 1.5 times as fine, with the couplings faded out by 36 Å, changed the mean-field temperature by a median 1%. It changed those stiffnesses and magnon speeds that we would give as values by a median 3%, and one in ten by over 14%, and it reversed the order's stability against small turns in 9 of the metals."]}, "run_times": {"this_property": ["r²SCAN single point (10 atoms, 112 k-points, spin-polarised, light settings): 13 s on 4 vCPUs (Intel Xeon).", "r²SCAN single point with exchange couplings (10 atoms, 768 k-points, spin-polarised): 8.0 min on 8 vCPUs (Intel Xeon).", "UppASD, classical Heisenberg Monte Carlo temperature scan with the model's ground state (4 spins and 4,050 couplings per cell, supercells of some thousands of spins): 8.6 min on 4 vCPUs (AMD EPYC).", "Together these used 99 vCPU-minutes."]}}